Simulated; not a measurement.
{"material": "amorphous Ge₁₅Se₆₇Te₁₈", "nominal_atomic_percent": {"Ge": 15.0, "Se": 67.0, "Te": 18.0}, "how_its_cells_were_made": "A learned potential (a NEP) cooled 6 melts of about 100 atoms (starting temperature 1200 K) at 0.7 K/ps, under 0.3 GPa, and another, PET-MAD, annealed them. VASP, in r²SCAN+rVV10 without spin, then relaxed each glass's atoms and volume at 0 K. The melts were cooled under a load, which was chosen to bring six trial glasses near their measured densities. So fast a quench leaves more disorder than a real glass has, and the composition may really crystallise or unmix.", "cell": "Number 6 of 6. One cell's values scatter about the glass's.", "atoms_in_the_cell": {"Ge": 15, "Se": 67, "Te": 18}, "structure": {"method": "A learned potential's quench, last relaxed in r²SCAN+rVV10 by our DFT code.", "cubic_cell_side_angstrom": 14.784, "positions_angstrom": {"Ge": [[12.97, 5.63, 2.81], [9.77, 12.59, 9.04], [5.31, 8.06, 10.32], [3.28, 0.54, 13.28], [11.28, 4.96, 6.0], [1.1, 9.49, 12.49], [4.58, 14.33, 7.48], [12.26, 3.11, 0.39], [5.77, 9.4, 13.82], [3.41, 1.72, 1.88], [12.45, 0.07, 10.05], [0.44, 2.35, 9.75], [4.81, 13.88, 10.44], [11.46, 0.01, 13.48], [1.79, 8.58, 9.58]], "Se": [[7.88, 9.6, 8.19], [5.12, 1.91, 12.5], [8.05, 13.33, 2.43], [9.55, 12.35, 6.61], [13.92, 8.46, 13.36], [12.21, 12.93, 4.39], [11.83, 11.37, 9.34], [9.3, 4.96, 4.66], [4.97, 5.74, 10.99], [10.15, 0.16, 9.5], [2.85, 14.38, 5.84], [12.61, 10.22, 14.17], [11.5, 10.69, 11.69], [4.28, 1.12, 9.23], [1.01, 10.68, 10.46], [3.05, 13.4, 11.93], [11.54, 6.81, 1.24], [13.65, 4.72, 14.01], [2.19, 10.86, 14.1], [8.36, 14.43, 0.34], [3.56, 5.5, 7.17], [3.54, 14.46, 0.66], [4.25, 3.67, 0.8], [6.76, 14.75, 6.6], [1.21, 2.02, 2.66], [1.05, 0.21, 8.88], [3.92, 3.45, 5.93], [10.02, 3.78, 9.1], [3.93, 8.62, 8.44], [6.02, 2.5, 14.59], [1.26, 1.79, 13.26], [1.95, 3.12, 11.44], [12.07, 2.75, 6.49], [10.15, 1.8, 12.54], [11.09, 8.51, 10.71], [4.75, 9.89, 11.74], [4.23, 13.93, 4.0], [2.36, 4.98, 9.11], [7.85, 6.46, 14.23], [9.99, 3.19, 14.45], [7.67, 8.13, 9.99], [12.38, 3.35, 2.76], [9.99, 13.05, 14.12], [8.36, 4.42, 10.54], [10.95, 5.84, 8.2], [5.08, 1.32, 3.56], [10.63, 6.98, 12.4], [1.88, 7.38, 11.65], [4.59, 12.3, 8.69], [7.89, 9.34, 4.5], [6.39, 6.73, 1.25], [13.06, 2.26, 10.72], [5.77, 11.5, 0.08], [0.2, 11.6, 6.89], [8.09, 8.76, 13.75], [0.28, 4.2, 8.25], [0.22, 7.83, 7.97], [4.57, 7.57, 0.03], [5.01, 10.1, 3.51], [6.98, 13.94, 11.46], [9.81, 7.64, 2.61], [12.9, 0.83, 0.38], [12.86, 6.47, 5.03], [2.6, 7.21, 4.36], [0.4, 5.94, 1.99], [12.89, 13.56, 11.99], [13.67, 14.48, 8.06]], "Te": [[5.75, 4.59, 4.61], [7.88, 11.72, 10.64], [13.98, 12.11, 2.8], [1.55, 9.37, 1.33], [10.4, 1.28, 5.24], [1.79, 4.43, 3.56], [7.98, 10.97, 1.46], [5.01, 7.75, 4.71], [12.54, 11.29, 6.43], [12.33, 5.15, 11.89], [8.59, 7.82, 6.43], [13.0, 9.65, 2.05], [7.16, 12.35, 5.71], [8.15, 2.88, 5.69], [10.44, 10.02, 3.42], [6.21, 4.71, 9.06], [2.59, 10.84, 3.36], [1.11, 9.28, 6.03]]}}, "density": {"method": "The volume that VASP's r²SCAN+rVV10 gave after the learned potential's quench.", "known_error": "It was about 4% under the measured density in 32 chalcogenide glasses and films.", "g_per_cm3": 4.46}, "thermal_conductivity": {"method": "Calculated by the harmonic theory of Allen and Feldman, in r²SCAN+rVV10 without spin, by our plane-wave PAW DFT code. That relaxed the cell's atoms again at its volume, to 0.003 eV/Å, and found its force constants by perturbation theory, at 300 eV and Γ. They were interpolated to 4×4×4 wavevectors. The long-ranged forces of the Born charges are left out in this cell, where the filled and empty levels at that k-point, which may be a defect's, lie within 0.5 eV, and the levels there are smeared by 0.05 eV. A mode's diffusivity sums its couplings to the others by the heat flux, and we gave that sum's delta function a Gaussian's standard deviation of 0.34 meV, which is four spacings of the lower half of the modes. The modes have Bose–Einstein statistics, and the structure is frozen at every temperature. Anharmonicity, the long free paths of sound waves, any electrons' heat and a film's interfaces are left out.", "known_error": "It usually reads low, and it failed its check on changes. For about 35 chalcogenide glasses and films at room temperature, it gave a median of about 0.75 of the measured value, and 0.6 to 1.15 for eight in ten. Most bulk selenides read about 0.7, as did Ge₂Sb₂Te₅, the best-measured film, while one laboratory's films and two Te-rich glasses mostly read high. It followed the changes among bulk Ge–Ga–Se glasses, but among like tellurides it did worse than assuming none. Other temperatures are unchecked, and many such glasses soften or crystallise below 600 K.", "at_300_k_w_per_m_k": 0.122, "along_x_y_and_z_at_300_k_w_per_m_k": [0.122, 0.102, 0.142], "by_temperature_w_per_m_k": {"100 K": 0.114, "150 K": 0.119, "200 K": 0.121, "250 K": 0.122, "300 K": 0.122, "400 K": 0.123, "500 K": 0.123, "600 K": 0.123}}, "run_times": ["r²SCAN+rVV10 relaxation, perturbation theory and Allen–Feldman sums in our DFT code (100 atoms): 1,234 s on 16 vCPUs (AMD EPYC)."]}